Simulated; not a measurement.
{"defect": "a vacancy of Ge", "place": "9.0 Å into the Si₀.₅Ge₀.₅ from interface 2, strained Si₀.₅Ge₀.₅(001) under SiO₂", "stack": "SiO₂ on strained Si₀.₅Ge₀.₅(001)", "series": ["the Ge vacancy in a stack of SiO₂ on strained Si₀.₅Ge₀.₅(001), by its depth at interface 2, strained Si₀.₅Ge₀.₅(001) under SiO₂"], "model": "The clean cell has 208 atoms and is 10.9 × 10.9 Å in the plane. It repeats 18 Å of Si₀.₅Ge₀.₅ and 12 Å of amorphous SiO₂, with no vacuum. In the plane the Si₀.₅Ge₀.₅ has r²SCAN's lattice constant of Si (a = 5.444 Å). The alloy is ordered, but its atoms that bond to the film's anions are all Si, and so are those that bear H. Its band edges are those of a 16-atom cell, which in r²SCAN lay within 0.06 eV (about 10% of the gap) of the mean of six random 64-atom ones. The film is one small, fully bonded network of about 2.2 g/cm³, which stands in for the glass. The channel's atoms with one, two and three bonds to O number 2, 5 and 2 at interface 1, and 2, 5 and 0 at interface 2. The cell has the bonds of a model of SiO₂ on Si(001). That is one of 48 networks that were annealed by switching bonds under a model of springs, with six H atoms on chosen sorts of site. The learned potential PET-MAD relaxed the lowest, and r²SCAN chose among eight for a low energy, a clean gap, a small field in the channel and a usual density. The cell was aged until 47 anneals and pushes with PET-MAD proposed nothing that r²SCAN put 0.01 eV lower. r²SCAN then relaxed its atoms and its period. A real interface has many local structures, and this is only one. The disorder of so small a cell leaves a built-in field of about 0.5 V/nm in the film, in HSE06, which shifts its levels with depth.", "method": "Plane-wave PAW DFT in our DFT code, with waves that fade out about a cutoff of 510 eV and end at 561, the one k-point (¼, ¼, ¼) and 0.01 eV of Gaussian smearing. The meta-GGA r²SCAN and the screened hybrid HSE06 each relaxed all the atoms, at a fixed lattice. The learned potential PET-MAD, which knows no charge, relaxed 66 starts near this site and proposed 22 forms. Rough neutral single points, and then the relaxed states' orbitals, suggested which charges could be stable with the Fermi level between about -0.2 and 1.1 eV on HSE06's scale below. No charge past ±4 was tried, nor past ±2 in a cell that differs from the clean one only by an O atom or an added H. r²SCAN relaxed the likeliest forms, and some that were built by rule, with the charge +2, +1, 0, −1, −2, −3 or −4. In each charge that it held, it also relaxed any new form among the lowest two that another learned potential found from those forms and 32 or more distortions. That search had two rounds, whose starts and forms are counted together, repeats included. The second had more and other distortions, and handed up to twice as many forms to r²SCAN. HSE06 relaxed the lowest of them and further starts, with the charge +2, +1, 0, −1, −2, −3 or −4. Each charge's lowest state was then solved again, in every functional, with a free spin and a search for lower electronic states. A charge counts only if it stays at the defect. Its periodic images are removed by this study's own solution of Komsa and Pasquarello's model, with a Gaussian charge and a fitted dipole between layers of calculated permittivity, lined up at the far atoms. As a check, HSE06 relaxed each state again in a cell of twice the area, without that search. A layer's band edges are calculated apart, in the same functional on a k-mesh, and lined up by the potential at its inner atoms. They are the bulk material's, and lack a thin layer's confinement, though a monolayer's are those of the lone sheet. A crystal's have r²SCAN's shift from spin–orbit coupling, which nothing else has, and a glass's lie in the tails of its bands. No energy has vibrations or temperature.", "known_errors": "Against 10 measured levels of dangling bonds at Si and SiC under SiO₂, HSE06 was 0.58 eV off on average (28% of the gap). That failed our check, as it did no better between like cases than predicting no change. On Si its +1/0 levels were on average 0.31 eV too low (28%), and its 0/−1 levels 0.13 eV too high (12%). On SiC those of a C adatom over a second-layer C, which may not be the measured centre, were 2.01 eV too high (62%). Against 46 measured levels of main-group defects in bulk crystals, placed in the middle of such stacks' channels, HSE06 gave a value for 43, and was 0.13 eV off on average (7% of the gap). That missed our marks, but beat predicting no change between like cases. Against 24 measured levels of transition metals placed likewise, HSE06 was 0.18 eV off on average (13% of the gap). That passed our check. Against 9 measured levels in insulators, which are less surely assigned, HSE06 gave a value for 7, and was 0.54 eV off on average (8% of the insulator's calculated gap), mostly too low. That missed our marks, but beat predicting no change between like cases. Against 36 measured valence offsets at insulators, HSE06 was 0.73 eV off on average (36% of their size), mostly too low. That missed our marks, but beat predicting no change between like cases. HSE06's isotropic hyperfine couplings were a median of 22% from 9 measured ones. That missed our marks, but beat predicting no change between like cases. This stack's HSE06 barrier for electrons from Si₀.₅Ge₀.₅ into amorphous SiO₂, as a mean over its interfaces, is 0.70 eV (23%) under one laboratory's measurement. A 4×4 k-mesh moved r²SCAN's formation energies of seven defects by up to 0.03 eV (about 1%) in a stack on Si that is 12 Å wide, and a Si vacancy's by 0.18 eV (about 5%) in one of 11 Å. The search for forms had one round unless the method says two, and it can miss a lower one, above all in a glass. After one round, a harder search put some charge over 0.1 eV lower in r²SCAN in 18 of 70 random defects, by 0.55 eV on average (19% of those formation energies) and up to 1.3. After two, a third round did so in 8 of 50 others, by 0.47 eV on average (23% of those formation energies) and up to 1.0. A state with fewer than two unpaired electrons had our DFT code's light search for lower electronic states, and its standard one lowered none of 180 such states. In 139 defects, VASP's r²SCAN levels on the same structures differed by 0.02 eV on average (0.8% of the first layer's HSE06 gap).", "notes": ["In r²SCAN charge 0 lies 0.12 eV lower, by its relaxation alone, once the defect has moved to a site nearby, which isn't counted here.", "In r²SCAN charge −2 lies 0.10 eV lower, by its relaxation alone, once the defect has moved to a site nearby, which isn't counted here.", "In HSE06's charge −3 a neighbouring Ge has moved into the vacant site and left its own, which makes another defect. So a level between such a charge and another joins two different defects.", "A cell of twice the area moves HSE06's energy of charge −1 by +0.20 eV and −2 by +0.22 eV, so the values aren't converged to better than that.", "At a level outside the gap of Si₀.₅Ge₀.₅, one of the two charges would in time give its carrier to those bands. It stays at the defect here, since this thin cell's gap is wider or its own atoms hold it."], "conventions": "Edges, levels and orbitals count from each functional's own valence edge of Si₀.₅Ge₀.₅, where that layer comes nearest to the defect. A formation energy has the Fermi level there, and exchanges atoms with Ge. A solid element has its r²SCAN structure, a dense k-mesh, and no spin unless it's Cr, Mn, Fe, Co or Ni. Atoms keep their numbers in the clean stack. The near atoms' places count from the defect's centre, with z across the layers. Each is at its periodic image nearest that, so a bond may cross the cell's edge. An IAO charge is an atom's charge in our DFT code's intrinsic atomic orbitals. A distortion includes any shift of whole layers against each other, which so small a cell can exaggerate.", "the_site_in_the_clean_stack_in_HSE06": {"atoms": [{"atom": "Ge56", "bonds_angstrom": ["Si 2.376", "Si 2.378", "Ge 2.414", "Ge 2.418"], "bond_angles_degrees": [108.2, 108.4, 109.1, 109.9, 110.3, 110.9], "iao_charge": -0.05}], "distances_between_its_neighbours_angstrom": [3.88, 3.89, 3.9, 3.92, 3.94, 3.96]}, "band_edges_eV": {"HSE06": {"Si₀.₅Ge₀.₅": {"valence": 0.0, "conduction": 0.74}, "amorphous SiO₂": {"valence": -4.7, "conduction": 2.77}}, "HISS": {"Si₀.₅Ge₀.₅": {"valence": 0.0, "conduction": 0.98}, "amorphous SiO₂": {"valence": -5.24, "conduction": 3.31}}, "TASK": {"Si₀.₅Ge₀.₅": {"valence": 0.0, "conduction": 0.72}, "amorphous SiO₂": {"valence": -4.46, "conduction": 4.03}}, "r²SCAN": {"Si₀.₅Ge₀.₅": {"valence": 0.0, "conduction": 0.42}, "amorphous SiO₂": {"valence": -4.07, "conduction": 2.29}}, "G₀W₀ from HSE06, in the bulk crystal, on HSE06's scale, with no like correction to the defect's levels": {"known_error": "G₀W₀'s edges aren't shown to be better than the hybrids'. It has no vertex terms or vibrations, its gap of Si is 1.41 eV, or 26% over the 1.12 measured at room temperature, and a start from r²SCAN made seven crystals' gaps 6 to 15% narrower.", "Si₀.₅Ge₀.₅": {"valence": -0.55, "conduction": 0.43}}}, "lowest held charges as the Fermi level rises through the gap of Si₀.₅Ge₀.₅": {"HSE06": ["0", "−1", "−2"], "HISS": ["0", "−1", "−2"], "TASK": ["0", "−1", "−2"], "r²SCAN": ["−1", "−2"]}, "charge_transition_levels": [{"charges": "+1/0", "eV": {"HSE06": -0.28, "HISS": -0.05, "TASK": -0.41, "r²SCAN": -0.36}, "against Si₀.₅Ge₀.₅": {"under the valence edge": ["HSE06", "HISS", "TASK", "r²SCAN"]}, "in_HSE06": {"both_charges_can_be_the_lowest": true, "from the edges of Si₀.₅Ge₀.₅, eV": {"over_valence": -0.28, "under_conduction": 1.02}, "from the edges of amorphous SiO₂, eV": {"over_valence": 4.42, "under_conduction": 3.05}, "at the fixed atoms of charge +1": {"vertical_level_eV": 0.0, "relaxation_energy_eV": 0.28}, "at the fixed atoms of charge 0": {"vertical_level_eV": -0.54, "relaxation_energy_eV": 0.25}, "eV in a cell of twice the area": -0.4}}, {"charges": "0/−1", "eV": {"HSE06": 0.19, "HISS": 0.39, "TASK": 0.09, "r²SCAN": -0.02}, "against Si₀.₅Ge₀.₅": {"in the gap": ["HSE06", "HISS", "TASK"], "under the valence edge": ["r²SCAN"]}, "in_HSE06": {"both_charges_can_be_the_lowest": true, "mass_weighted_distortion_angstrom_root_u": 2.5, "from the edges of Si₀.₅Ge₀.₅, eV": {"over_valence": 0.19, "under_conduction": 0.55}, "from the edges of amorphous SiO₂, eV": {"over_valence": 4.89, "under_conduction": 2.58}, "at the fixed atoms of charge 0": {"vertical_level_eV": 0.35, "relaxation_energy_eV": 0.16}, "at the fixed atoms of charge −1": {"vertical_level_eV": 0.03, "relaxation_energy_eV": 0.16}, "eV in a cell of twice the area": 0.36}}, {"charges": "−1/−2", "eV": {"HSE06": 0.41, "HISS": 0.69, "TASK": 0.2, "r²SCAN": 0.25}, "against Si₀.₅Ge₀.₅": {"in the gap": ["HSE06", "HISS", "TASK", "r²SCAN"]}, "in_HSE06": {"both_charges_can_be_the_lowest": true, "mass_weighted_distortion_angstrom_root_u": 9.0, "note": "The two charges differ in their bonds, so the distortion and any relaxation energy include that rebonding, which may have a barrier.", "from the edges of Si₀.₅Ge₀.₅, eV": {"over_valence": 0.41, "under_conduction": 0.33}, "from the edges of amorphous SiO₂, eV": {"over_valence": 5.11, "under_conduction": 2.36}, "at the fixed atoms of charge −1": {"vertical_level_eV": 0.72, "relaxation_energy_eV": 0.31}, "at the fixed atoms of charge −2": {"vertical_level_eV": 0.19, "relaxation_energy_eV": 0.22}, "eV in a cell of twice the area": 0.42}}, {"charges": "−2/−3", "eV": {"HSE06": 1.06, "HISS": 1.33, "TASK": 1.17, "r²SCAN": 0.81}, "against Si₀.₅Ge₀.₅": {"over the conduction edge": ["HSE06", "HISS", "TASK", "r²SCAN"]}, "in_HSE06": {"both_charges_can_be_the_lowest": true, "mass_weighted_distortion_angstrom_root_u": 15.7, "note": "The two charges differ in their bonds, so the distortion and any relaxation energy include that rebonding, which may have a barrier.", "from the edges of Si₀.₅Ge₀.₅, eV": {"over_valence": 1.06, "under_conduction": -0.32}, "from the edges of amorphous SiO₂, eV": {"over_valence": 5.76, "under_conduction": 1.71}, "at the fixed atoms of charge −2": {"vertical_level_eV": 1.37, "relaxation_energy_eV": 0.31}, "at the fixed atoms of charge −3": {"vertical_level_eV": 0.93, "relaxation_energy_eV": 0.13}, "eV in a cell of twice the area": 0.94}}, {"charges": "−3/−4", "eV": {"HSE06": 1.27, "HISS": 1.63, "TASK": 1.29, "r²SCAN": 1.02}, "against Si₀.₅Ge₀.₅": {"over the conduction edge": ["HSE06", "HISS", "TASK", "r²SCAN"]}, "in_HSE06": {"both_charges_can_be_the_lowest": true, "note": "The two charges differ in their bonds, so the distortion and any relaxation energy include that rebonding, which may have a barrier.", "from the edges of Si₀.₅Ge₀.₅, eV": {"over_valence": 1.27, "under_conduction": -0.54}, "from the edges of amorphous SiO₂, eV": {"over_valence": 5.97, "under_conduction": 1.5}, "at the fixed atoms of charge −4": {"vertical_level_eV": 1.09, "relaxation_energy_eV": 0.18}, "eV in a cell of twice the area": 1.28}}], "U = E(q+1) + E(q−1) − 2E(q), in eV, by q": {"+1": {"r²SCAN": 0.31}, "0": {"HSE06": 0.47, "HISS": 0.43, "TASK": 0.5, "r²SCAN": 0.35}, "−1": {"HSE06": 0.22, "HISS": 0.3, "TASK": 0.11, "r²SCAN": 0.27}, "−2": {"HSE06": 0.65, "HISS": 0.64, "TASK": 0.98, "r²SCAN": 0.56}, "−3": {"HSE06": 0.22, "HISS": 0.3, "TASK": 0.12, "r²SCAN": 0.21}}, "charge_states": [{"charge": "+1", "formation_energy_eV": {"HSE06": 3.66, "HISS": 4.09, "r²SCAN": 3.59}, "in_HSE06": {"net_spin_moment_mu_B": 1, "atoms": [{"atom": "Si64", "bonds_angstrom": {"Si72": 2.331, "Si55": 2.375, "Ge71": 2.425}, "bond_angles_degrees": [100.8, 106.4, 109.7], "iao_charge": 0.06, "iao_charge_in_the_clean_stack": 0.05}, {"atom": "Si48", "bonds_angstrom": {"Si53": 2.337, "Si38": 2.338, "Ge39": 2.385}, "bond_angles_degrees": [108.1, 110.1, 110.2], "iao_charge": -0.03, "iao_charge_in_the_clean_stack": 0.05}, {"atom": "Ge43", "bonds_angstrom": {"Si51": 2.425, "Si40": 2.476, "Ge35": 2.557}, "bond_angles_degrees": [96.7, 100.2, 103.9], "iao_charge": -0.07, "iao_charge_in_the_clean_stack": -0.04}, {"atom": "Ge59", "bonds_angstrom": {"Si49": 2.409, "Ge67": 2.428, "Si70": 2.431}, "bond_angles_degrees": [103.5, 107.4, 108.0], "iao_charge": 0.0, "iao_charge_in_the_clean_stack": -0.05}], "distances_across_the_defect_angstrom": {"Si64–Ge43": 3.19, "Ge43–Ge59": 3.29, "Si48–Ge43": 3.54, "Si64–Ge59": 3.63, "Si48–Ge59": 3.77, "Si64–Si48": 3.81}, "largest_move_of_a_host_atom_angstrom": {"within 5 Å": 0.53, "beyond": 0.14}, "hirshfeld_spins": {"Si48": 0.45}, "hyperfine_couplings_MHz": [{"atom": "Si48", "isotope": "Si-29", "isotropic": -326.7, "principal_values": [-439.0, -270.9, -270.2]}, {"atom": "Si51", "isotope": "Si-29", "isotropic": -62.3, "principal_values": [-72.6, -57.6, -56.7]}, {"atom": "Ge43", "isotope": "Ge-73", "isotropic": -48.1, "principal_values": [-51.9, -47.1, -45.3]}, {"atom": "Si53", "isotope": "Si-29", "isotropic": -13.7, "principal_values": [-18.5, -12.6, -9.9]}], "localised_orbitals": [{"eV": -0.79, "spin": "up", "filling": 1.0, "share_on_the_near_atoms": 0.42, "largest_shares": {"Si48": 0.17, "Ge43": 0.04, "Ge31": 0.03, "Si51": 0.03}}, {"eV": 0.0, "spin": "up", "filling": 0.0, "share_on_the_near_atoms": 0.61, "largest_shares": {"Ge43": 0.17, "Ge59": 0.1, "Si64": 0.09, "Si40": 0.05}}, {"eV": 0.03, "spin": "down", "filling": 0.0, "share_on_the_near_atoms": 0.61, "largest_shares": {"Ge43": 0.19, "Ge59": 0.1, "Si40": 0.06, "Si64": 0.06}}, {"eV": 0.14, "spin": "up", "filling": 0.0, "share_on_the_near_atoms": 0.59, "largest_shares": {"Si64": 0.17, "Ge59": 0.16, "Si49": 0.05, "Si55": 0.04}}], "included_correction_for_periodic_images_eV": 0.01, "near_atoms_angstrom": {"Ge43": [1.12, 1.19, -0.99], "Si64": [-1.17, 1.42, 1.22], "Ge59": [1.36, -1.2, 1.25], "Si48": [-1.32, -1.35, -1.39], "Si40": [-0.08, 2.6, -2.63], "Ge71": [-2.53, 0.07, 2.71], "Si53": [-2.66, -2.66, 0.0], "Si70": [0.02, -2.59, 2.73], "Ge35": [2.66, 0.02, -2.67], "Si51": [2.69, 2.71, 0.05], "Si49": [2.77, -2.66, -0.04], "Si55": [-2.67, 2.77, -0.03], "Ge39": [-2.68, 0.03, -2.79], "Si38": [-0.01, -2.72, -2.77], "Si72": [-0.01, 2.74, 2.75], "Ge67": [2.78, 0.05, 2.78], "Si62": [-1.34, -3.98, 1.41]}}, "change of HSE06's formation energy in a cell of twice the area, eV": 0.15, "higher_forms_without_the_electronic_search": {"r²SCAN": [{"eV_higher": 0.1, "net_spin_moment_mu_B": 1}]}}, {"charge": "0", "formation_energy_eV": {"HSE06": 3.37, "HISS": 4.04, "r²SCAN": 3.23}, "in_HSE06": {"net_spin_moment_mu_B": 0, "atoms": [{"atom": "Si64", "bonds_angstrom": {"Si72": 2.326, "Ge71": 2.383, "Si55": 2.46}, "bond_angles_degrees": [102.4, 102.6, 104.0], "iao_charge": -0.02, "iao_charge_in_the_clean_stack": 0.05}, {"atom": "Si48", "bonds_angstrom": {"Si38": 2.359, "Ge39": 2.407, "Si53": 2.512}, "bond_angles_degrees": [100.6, 100.7, 106.8], "iao_charge": 0.04, "iao_charge_in_the_clean_stack": 0.05}, {"atom": "Ge43", "bonds_angstrom": {"Si40": 2.407, "Ge35": 2.468, "Si51": 2.595}, "bond_angles_degrees": [95.9, 98.8, 105.4], "iao_charge": -0.05, "iao_charge_in_the_clean_stack": -0.04}, {"atom": "Ge59", "bonds_angstrom": {"Si70": 2.396, "Ge67": 2.43, "Si49": 2.505}, "bond_angles_degrees": [100.0, 103.5, 104.0], "iao_charge": -0.09, "iao_charge_in_the_clean_stack": -0.05}], "distances_across_the_defect_angstrom": {"Si48–Ge43": 2.82, "Si64–Ge59": 3.19, "Si64–Ge43": 3.47, "Ge43–Ge59": 3.48, "Si48–Ge59": 3.52, "Si64–Si48": 3.58}, "largest_move_of_a_host_atom_angstrom": {"within 5 Å": 0.58, "beyond": 0.13}, "localised_orbitals": [{"eV": 0.33, "spin": "both", "filling": 0.0, "share_on_the_near_atoms": 0.59, "largest_shares": {"Si48": 0.16, "Ge43": 0.15, "Si51": 0.08, "Si53": 0.06}}, {"eV": 0.59, "spin": "both", "filling": 0.0, "share_on_the_near_atoms": 0.63, "largest_shares": {"Si64": 0.19, "Ge59": 0.17, "Si49": 0.07, "Si55": 0.06}}], "included_correction_for_periodic_images_eV": 0.0, "near_atoms_angstrom": {"Ge43": [0.97, 1.0, -1.39], "Si48": [-0.99, -1.03, -1.44], "Ge59": [1.12, -1.1, 1.38], "Si64": [-1.11, 1.19, 1.37], "Si53": [-2.47, -2.48, -0.02], "Si51": [2.54, 2.55, -0.03], "Si49": [2.65, -2.55, 0.03], "Si55": [-2.57, 2.65, 0.04], "Si40": [-0.1, 2.66, -2.76], "Ge39": [-2.62, 0.08, -2.81], "Si38": [0.05, -2.66, -2.79], "Ge71": [-2.61, 0.05, 2.84], "Si70": [0.01, -2.65, 2.84], "Si72": [-0.06, 2.69, 2.79], "Ge35": [2.74, 0.02, -2.81], "Ge67": [2.74, 0.0, 2.82], "Si62": [-1.32, -3.96, 1.42]}}, "change of HSE06's formation energy in a cell of twice the area, eV": 0.03, "higher_forms_without_the_electronic_search": {"HSE06": [{"eV_higher": 0.11, "net_spin_moment_mu_B": 2}], "r²SCAN": [{"eV_higher": 0.05, "net_spin_moment_mu_B": 2}, {"eV_higher": 0.11, "net_spin_moment_mu_B": 0}]}}, {"charge": "−1", "formation_energy_eV": {"HSE06": 3.57, "HISS": 4.43, "r²SCAN": 3.21}, "in_HSE06": {"net_spin_moment_mu_B": 1, "atoms": [{"atom": "Si64", "bonds_angstrom": {"Si72": 2.337, "Ge71": 2.393, "Si55": 2.487}, "bond_angles_degrees": [100.5, 101.7, 102.1], "iao_charge": 0.02, "iao_charge_in_the_clean_stack": 0.05}, {"atom": "Si48", "bonds_angstrom": {"Si38": 2.358, "Ge39": 2.407, "Si53": 2.43}, "bond_angles_degrees": [102.1, 102.5, 104.2], "iao_charge": -0.07, "iao_charge_in_the_clean_stack": 0.05}, {"atom": "Ge43", "bonds_angstrom": {"Si40": 2.42, "Ge35": 2.48, "Si51": 2.521}, "bond_angles_degrees": [95.6, 98.5, 100.5], "iao_charge": -0.17, "iao_charge_in_the_clean_stack": -0.04}, {"atom": "Ge59", "bonds_angstrom": {"Si70": 2.407, "Ge67": 2.443, "Si49": 2.528}, "bond_angles_degrees": [98.0, 102.0, 103.3], "iao_charge": -0.05, "iao_charge_in_the_clean_stack": -0.05}], "distances_across_the_defect_angstrom": {"Si48–Ge43": 3.0, "Si64–Ge59": 3.04, "Si64–Ge43": 3.32, "Ge43–Ge59": 3.34, "Si48–Ge59": 3.44, "Si64–Si48": 3.49}, "largest_move_of_a_host_atom_angstrom": {"within 5 Å": 0.53, "beyond": 0.1}, "hirshfeld_spins": {"Si48": 0.23, "Ge43": 0.15, "Si51": 0.09, "Si53": 0.06}, "hyperfine_couplings_MHz": [{"atom": "Si48", "isotope": "Si-29", "isotropic": -438.4, "principal_values": [-486.2, -416.7, -412.4]}, {"atom": "Ge43", "isotope": "Ge-73", "isotropic": -213.9, "principal_values": [-224.6, -210.3, -206.7]}, {"atom": "Si51", "isotope": "Si-29", "isotropic": -137.0, "principal_values": [-153.9, -130.4, -126.8]}, {"atom": "Si53", "isotope": "Si-29", "isotropic": -87.9, "principal_values": [-97.9, -84.9, -80.8]}], "localised_orbitals": [{"eV": -0.25, "spin": "up", "filling": 1.0, "share_on_the_near_atoms": 0.47, "largest_shares": {"Si48": 0.07, "Ge59": 0.07, "Si64": 0.06, "Ge43": 0.06}}, {"eV": -0.15, "spin": "down", "filling": 1.0, "share_on_the_near_atoms": 0.53, "largest_shares": {"Ge43": 0.1, "Si48": 0.07, "Ge59": 0.07, "Si64": 0.06}}, {"eV": 0.05, "spin": "up", "filling": 1.0, "share_on_the_near_atoms": 0.6, "largest_shares": {"Ge43": 0.16, "Si48": 0.16, "Si51": 0.07, "Si53": 0.06}}, {"eV": 0.72, "spin": "down", "filling": 0.0, "share_on_the_near_atoms": 0.6, "largest_shares": {"Si48": 0.18, "Ge43": 0.13, "Si51": 0.08, "Si53": 0.06}}, {"eV": 0.87, "spin": "up", "filling": 0.0, "share_on_the_near_atoms": 0.62, "largest_shares": {"Si64": 0.18, "Ge59": 0.15, "Si49": 0.07, "Si55": 0.06}}, {"eV": 0.89, "spin": "down", "filling": 0.0, "share_on_the_near_atoms": 0.62, "largest_shares": {"Si64": 0.18, "Ge59": 0.15, "Si49": 0.07, "Si55": 0.06}}], "included_correction_for_periodic_images_eV": 0.03, "near_atoms_angstrom": {"Ge43": [1.02, 1.04, -1.25], "Ge59": [1.06, -1.05, 1.35], "Si48": [-1.07, -1.11, -1.34], "Si64": [-1.06, 1.13, 1.34], "Si53": [-2.53, -2.54, -0.04], "Si49": [2.63, -2.53, 0.02], "Si55": [-2.55, 2.63, 0.03], "Si51": [2.6, 2.6, -0.06], "Si40": [-0.03, 2.65, -2.73], "Ge39": [-2.62, 0.04, -2.79], "Ge71": [-2.6, 0.05, 2.81], "Si38": [0.01, -2.65, -2.76], "Si72": [-0.04, 2.68, 2.76], "Si70": [0.0, -2.64, 2.82], "Ge35": [2.73, 0.08, -2.78], "Ge67": [2.73, 0.01, 2.79], "Si62": [-1.34, -3.97, 1.41]}}, "change of HSE06's formation energy in a cell of twice the area, eV": 0.2, "higher_forms_without_the_electronic_search": {"r²SCAN": [{"eV_higher": 0.12, "net_spin_moment_mu_B": 1}, {"eV_higher": 0.22, "net_spin_moment_mu_B": 1, "new_bonds_angstrom": {"Ge43–Si48": 2.71, "Si48–Ge59": 2.7}, "broken_bonds_angstrom": {"Si38–Si48": 2.66, "Ge39–Si48": 2.73}}]}}, {"charge": "−2", "formation_energy_eV": {"HSE06": 3.98, "HISS": 5.12, "r²SCAN": 3.46}, "in_HSE06": {"net_spin_moment_mu_B": 0, "atoms": [{"atom": "Si64", "bonds_angstrom": {"Si72": 2.562, "Ge71": 2.624, "Ge43": 2.626, "Si55": 2.629, "Ge59": 2.715}, "iao_charge": 0.15, "iao_charge_in_the_clean_stack": 0.05}, {"atom": "Si48", "bonds_angstrom": {"Si53": 2.362, "Ge39": 2.407, "Si38": 2.422}, "bond_angles_degrees": [99.8, 100.7, 108.4], "iao_charge": -0.08, "iao_charge_in_the_clean_stack": 0.05}, {"atom": "Ge43", "bonds_angstrom": {"Si40": 2.398, "Si51": 2.407, "Ge35": 2.511, "Si64": 2.626}, "bond_angles_degrees": [98.5, 99.9, 105.6, 106.0, 107.2, 137.1], "iao_charge": -0.16, "iao_charge_in_the_clean_stack": -0.04}, {"atom": "Ge59", "bonds_angstrom": {"Si70": 2.391, "Ge67": 2.428, "Si49": 2.481, "Si64": 2.715}, "bond_angles_degrees": [98.0, 102.0, 104.6, 107.8, 108.1, 133.2], "iao_charge": -0.14, "iao_charge_in_the_clean_stack": -0.05}], "distances_across_the_defect_angstrom": {"Si64–Ge43": 2.63, "Si64–Si48": 2.65, "Si64–Ge59": 2.72, "Si48–Ge43": 3.42, "Si48–Ge59": 3.52, "Ge43–Ge59": 3.53}, "new_bonds_angstrom": {"Ge43–Si64": 2.63, "Ge59–Si64": 2.72}, "largest_move_of_a_host_atom_angstrom": {"within 5 Å": 1.13, "beyond": 0.26}, "localised_orbitals": [{"eV": 0.1, "spin": "both", "filling": 1.0, "share_on_the_near_atoms": 0.53, "largest_shares": {"Ge43": 0.12, "Ge71": 0.09, "Si48": 0.08, "Si72": 0.06}}, {"eV": 0.23, "spin": "both", "filling": 1.0, "share_on_the_near_atoms": 0.5, "largest_shares": {"Ge59": 0.1, "Si55": 0.07, "Si48": 0.06, "Si64": 0.05}}, {"eV": 1.37, "spin": "both", "filling": 0.0, "share_on_the_near_atoms": 0.51, "largest_shares": {"Si64": 0.11, "Si48": 0.06, "Si55": 0.05, "Ge59": 0.05}}], "included_correction_for_periodic_images_eV": 0.1, "near_atoms_angstrom": {"Si64": [-0.71, 0.76, 0.7], "Si48": [-1.32, -1.06, -1.13], "Ge43": [1.09, 1.37, -1.11], "Ge59": [1.13, -1.12, 1.4], "Si72": [-0.06, 2.44, 2.52], "Ge71": [-2.39, 0.06, 2.59], "Si55": [-2.48, 2.56, -0.03], "Si38": [-0.07, -2.52, -2.59], "Si49": [2.66, -2.56, 0.09], "Si53": [-2.66, -2.63, 0.02], "Ge35": [2.65, 0.13, -2.64], "Ge39": [-2.7, 0.06, -2.76], "Si40": [-0.05, 2.75, -2.71], "Si51": [2.71, 2.76, 0.0], "Si70": [0.06, -2.7, 2.83], "Ge67": [2.79, -0.04, 2.8], "Si62": [-1.34, -4.0, 1.43]}}, "change of HSE06's formation energy in a cell of twice the area, eV": 0.22, "higher_forms_without_the_electronic_search": {"r²SCAN": [{"eV_higher": 0.3, "net_spin_moment_mu_B": 0, "new_bonds_angstrom": {"Ge43–Si48": 2.72, "Si48–Ge59": 2.73, "Si48–Si64": 2.61}}]}}, {"charge": "−3", "formation_energy_eV": {"HSE06": 5.03, "HISS": 6.45, "r²SCAN": 4.27}, "in_HSE06": {"net_spin_moment_mu_B": 1, "atoms": [{"atom": "Si64", "bonds_angstrom": {"Si72": 2.333, "Si55": 2.341, "Ge71": 2.392, "Ge43": 2.458}, "bond_angles_degrees": [102.0, 105.4, 106.8, 107.4, 108.3, 125.9], "iao_charge": -0.01, "iao_charge_in_the_clean_stack": 0.05}, {"atom": "Si48", "bonds_angstrom": {"Si38": 2.359, "Si53": 2.363, "Ge39": 2.391, "Ge43": 2.512}, "bond_angles_degrees": [103.6, 105.9, 106.7, 107.0, 108.5, 123.9], "iao_charge": -0.03, "iao_charge_in_the_clean_stack": 0.05}, {"atom": "Ge43", "bonds_angstrom": {"Si64": 2.458, "Si48": 2.512, "Ge59": 2.575}, "bond_angles_degrees": [90.8, 93.8, 95.6], "iao_charge": -0.15, "iao_charge_in_the_clean_stack": -0.04}, {"atom": "Ge59", "bonds_angstrom": {"Si49": 2.382, "Si70": 2.412, "Ge67": 2.428, "Ge43": 2.575}, "bond_angles_degrees": [103.4, 104.8, 106.5, 107.4, 107.5, 125.5], "iao_charge": -0.09, "iao_charge_in_the_clean_stack": -0.05}, {"atom": "Ge35", "bonds_angstrom": {"Si28": 2.413, "Si44": 2.45, "Ge27": 2.47}, "bond_angles_degrees": [96.2, 98.2, 102.7], "iao_charge": -0.19, "iao_charge_in_the_clean_stack": -0.05}, {"atom": "Si40", "bonds_angstrom": {"Si32": 2.363, "Si46": 2.392, "Ge25": 2.418}, "bond_angles_degrees": [99.3, 100.7, 106.7], "iao_charge": -0.01, "iao_charge_in_the_clean_stack": 0.05}, {"atom": "Si51", "bonds_angstrom": {"Si60": 2.364, "Si42": 2.395, "Ge57": 2.42}, "bond_angles_degrees": [97.9, 99.3, 100.4], "iao_charge": -0.14, "iao_charge_in_the_clean_stack": 0.04}], "distances_across_the_defect_angstrom": {"Si64–Ge43": 2.46, "Si48–Ge43": 2.51, "Ge43–Ge59": 2.58, "Si48–Ge59": 3.62, "Si64–Ge59": 3.68, "Si64–Si48": 3.68}, "new_bonds_angstrom": {"Ge43–Si48": 2.51, "Ge43–Ge59": 2.58, "Ge43–Si64": 2.46}, "broken_bonds_angstrom": {"Ge35–Ge43": 3.17, "Si40–Ge43": 2.89, "Ge43–Si51": 2.93}, "largest_move_of_a_host_atom_angstrom": {"within 5 Å": 1.71, "beyond": 0.22}, "hirshfeld_spins": {"Si40": 0.22, "Ge35": 0.08, "Ge59": 0.08, "Ge43": 0.07}, "hyperfine_couplings_MHz": [{"atom": "Si40", "isotope": "Si-29", "isotropic": -386.7, "principal_values": [-438.1, -362.4, -359.5]}, {"atom": "Ge43", "isotope": "Ge-73", "isotropic": -136.1, "principal_values": [-139.6, -137.0, -131.8]}, {"atom": "Ge35", "isotope": "Ge-73", "isotropic": -66.4, "principal_values": [-72.8, -63.6, -62.7]}, {"atom": "Ge59", "isotope": "Ge-73", "isotropic": -56.2, "principal_values": [-64.1, -52.6, -51.9]}], "localised_orbitals": [{"eV": 0.57, "spin": "up", "filling": 1.0, "share_on_the_near_atoms": 0.48, "largest_shares": {"Si51": 0.14, "Ge43": 0.07, "Si48": 0.07, "Ge35": 0.04}}, {"eV": 0.63, "spin": "down", "filling": 1.0, "share_on_the_near_atoms": 0.51, "largest_shares": {"Ge43": 0.11, "Si51": 0.1, "Ge35": 0.07, "Si48": 0.06}}, {"eV": 0.65, "spin": "down", "filling": 1.0, "share_on_the_near_atoms": 0.48, "largest_shares": {"Si51": 0.13, "Ge35": 0.12, "Si40": 0.05, "Ge43": 0.04}}, {"eV": 0.96, "spin": "up", "filling": 1.0, "share_on_the_near_atoms": 0.48, "largest_shares": {"Si40": 0.13, "Ge35": 0.08, "Ge43": 0.06, "Ge59": 0.06}}], "included_correction_for_periodic_images_eV": 0.23, "near_atoms_angstrom": {"Ge43": [0.32, 0.52, -0.39], "Ge59": [1.31, -1.2, 1.24], "Si48": [-1.22, -1.22, -1.34], "Si64": [-1.28, 1.4, 1.25], "Si40": [0.04, 2.43, -2.54], "Si51": [2.51, 2.47, -0.18], "Si53": [-2.61, -2.61, -0.02], "Ge35": [2.59, 0.35, -2.61], "Si70": [0.04, -2.61, 2.74], "Ge71": [-2.61, 0.09, 2.75], "Si49": [2.77, -2.62, 0.0], "Si38": [0.03, -2.64, -2.75], "Ge39": [-2.66, 0.03, -2.78], "Si72": [-0.07, 2.74, 2.72], "Si55": [-2.71, 2.8, 0.03], "Ge67": [2.78, 0.03, 2.74], "Si62": [-1.33, -3.98, 1.4], "Si44": [4.03, -1.25, -1.44], "Si46": [-1.32, 4.03, -1.39], "Ge57": [1.43, 4.0, 1.35], "Si60": [4.04, 1.51, 1.34], "Ge27": [1.5, -1.3, -4.08], "Si32": [-1.33, 1.43, -4.18], "Ge25": [1.35, 3.89, -3.95], "Si42": [3.98, 3.97, -1.32], "Si28": [4.09, 1.32, -4.23]}}, "change of HSE06's formation energy in a cell of twice the area, eV": 0.1, "higher_forms_without_the_electronic_search": {"HSE06": [{"eV_higher": 0.05, "net_spin_moment_mu_B": 1}], "r²SCAN": [{"eV_higher": 0.04, "net_spin_moment_mu_B": 1}]}}, {"charge": "−4", "formation_energy_eV": {"HSE06": 6.31, "HISS": 8.08, "r²SCAN": 5.29}, "in_HSE06": {"net_spin_moment_mu_B": 0, "atoms": [{"atom": "Si64", "bonds_angstrom": {"Si72": 2.339, "Si55": 2.345, "Ge71": 2.429, "Ge43": 2.599}, "bond_angles_degrees": [97.0, 104.1, 105.0, 105.3, 106.7, 135.6], "iao_charge": -0.05, "iao_charge_in_the_clean_stack": 0.05}, {"atom": "Si48", "bonds_angstrom": {"Si38": 2.364, "Si53": 2.376, "Ge39": 2.404, "Ge43": 2.664}, "bond_angles_degrees": [101.0, 103.2, 103.7, 103.7, 106.0, 135.6], "iao_charge": -0.09, "iao_charge_in_the_clean_stack": 0.05}, {"atom": "Ge43", "bonds_angstrom": {"Si64": 2.599, "Si40": 2.603, "Si48": 2.664, "Si51": 2.68, "Ge59": 2.802, "Ge35": 2.808}, "iao_charge": -0.12, "iao_charge_in_the_clean_stack": -0.04}, {"atom": "Ge59", "bonds_angstrom": {"Si49": 2.397, "Si70": 2.409, "Ge67": 2.444, "Ge43": 2.802}, "bond_angles_degrees": [99.6, 100.1, 103.3, 104.1, 104.1, 139.5], "iao_charge": -0.2, "iao_charge_in_the_clean_stack": -0.05}], "distances_across_the_defect_angstrom": {"Si64–Ge43": 2.6, "Si48–Ge43": 2.66, "Ge43–Ge59": 2.8, "Si48–Ge59": 3.41, "Si64–Si48": 3.48, "Si64–Ge59": 3.49}, "new_bonds_angstrom": {"Ge43–Si48": 2.66, "Ge43–Ge59": 2.8, "Ge43–Si64": 2.6}, "largest_move_of_a_host_atom_angstrom": {"within 5 Å": 1.21, "beyond": 0.21}, "localised_orbitals": [{"eV": 0.82, "spin": "both", "filling": 1.0, "share_on_the_near_atoms": 0.54, "largest_shares": {"Si51": 0.12, "Si48": 0.11, "Ge59": 0.06, "Ge35": 0.05}}, {"eV": 1.02, "spin": "both", "filling": 1.0, "share_on_the_near_atoms": 0.54, "largest_shares": {"Ge35": 0.11, "Si64": 0.1, "Ge43": 0.1, "Si28": 0.05}}, {"eV": 1.13, "spin": "both", "filling": 1.0, "share_on_the_near_atoms": 0.52, "largest_shares": {"Ge59": 0.12, "Si40": 0.1, "Ge43": 0.06, "Ge35": 0.04}}], "included_correction_for_periodic_images_eV": 0.42, "near_atoms_angstrom": {"Ge43": [0.6, 0.79, -0.71], "Si48": [-1.14, -1.14, -1.29], "Ge59": [1.21, -1.18, 1.19], "Si64": [-1.16, 1.38, 1.11], "Si40": [-0.05, 2.53, -2.54], "Si51": [2.54, 2.55, -0.13], "Si53": [-2.57, -2.57, -0.04], "Ge71": [-2.52, 0.11, 2.68], "Ge35": [2.62, 0.24, -2.58], "Si38": [0.0, -2.63, -2.72], "Si49": [2.75, -2.62, 0.05], "Si70": [0.09, -2.63, 2.75], "Ge39": [-2.64, 0.03, -2.76], "Si72": [-0.08, 2.72, 2.69], "Ge67": [2.75, -0.04, 2.71], "Si55": [-2.69, 2.8, 0.04], "Si62": [-1.32, -3.96, 1.4]}}, "change of HSE06's formation energy in a cell of twice the area, eV": 0.11}], "HSE06's levels beyond that range, without the electronic search, eV": {"+2/+1": -0.58}, "agreement_of_the_functionals": {"formation_energies_of_one_sign": "6 of 6"}, "run_times": ["r²SCAN relaxation in our DFT code (208 atoms): 57 s on 16 vCPUs (AMD EPYC).", "search of the defect's forms with the learned potential PET-MAD, 2 runs (207 atoms): 272 to 371 s each on 16 vCPUs (AMD EPYC, Intel Xeon).", "r²SCAN single point with a search for lower states in our DFT code (208 atoms): 113 s on 16 vCPUs (AMD EPYC).", "r²SCAN rough single points on the proposed forms in our DFT code, 6 runs (207 atoms): 100 to 135 s each on 16 vCPUs (AMD EPYC 9755, Intel Xeon 6975P-C, Intel Xeon Platinum 8488C).", "r²SCAN relaxation in our DFT code, 64 runs (207 atoms): 12 to 55 s each on one H100.", "relaxations with a learned potential, and not DFT, 14 runs (207 atoms): 2 to 13 s each on one shared H100.", "r²SCAN single point with a search for lower states in our DFT code, 7 runs (207 atoms): 11 to 23 s each on one H100.", "HSE06 relaxation in our DFT code (208 atoms): 292 s on 16 vCPUs (AMD EPYC).", "HSE06 single point with a search for lower states in our DFT code (208 atoms): 31 s on one H200.", "HSE06 relaxation in our DFT code, 17 runs (207 to 415 atoms): 15 to 153 s each on one H100.", "HSE06 single point with a search for lower states in our DFT code, 15 runs (207 atoms): 33 to 83 s each on one H100.", "HISS single point with a search for lower states in our DFT code, 7 runs (207 to 208 atoms): 47 to 89 s each on one H100.", "TASK single point with a search for lower states in our DFT code, 6 runs (207 atoms): 11 to 17 s each on one H100.", "TASK single point with a search for lower states in our DFT code (208 atoms): 99 s on 16 vCPUs (AMD EPYC).", "HSE06 relaxation in our DFT code (416 atoms): 37 s on one H200."]}